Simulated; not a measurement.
{"formula": "In2SbAs", "space_group": "I-42d", "property": "relaxed structure and formation energy", "method": {"name": "r²SCAN+rVV10", "program": "dft", "known_error": "On compounds with a large volume per atom in our tests, it missed measured formation enthalpies by 0.06 eV per atom and volumes by 1.7% on average. Its competing phases and elements may have used one too. Put on one zero, their energies agreed within 0.13 meV per atom in nine of ten, but about one magnetic run in fifty ended in another state."}, "notes": ["A learned potential took the relaxation's first steps, and DFT finished it. No distortion of lower symmetry was looked for, except any that an order of spins or orbitals brings, so the crystal may be unstable against one.", "The values with spin–orbit coupling rest on a further run, with no atom moved. All the others leave it out.", "The hull is built from a list of measured and predicted phases of these elements, in the same method. Most of those were relaxed by a learned potential and then loosely by DFT, which in a few left the potential's cell as it was.", "The formation energy is relative to fcc In, rhombohedral Sb and grey As."], "caution": "Some of these results are doubtful; see the notes after them.", "values": {"formation_energy_eV_per_atom": -0.271, "energy_above_hull_meV_per_atom": 9, "cohesive_energy_eV_per_atom": 3.06, "band_gap_eV": 0.06, "gap_is_direct": true, "least_direct_gap_eV": 0.06, "density_g_per_cm3": 5.66, "volume_Å3_per_atom": 31.24, "magnetic_order": "none", "formation_energy_with_spin_orbit_eV_per_atom": -0.273, "band_gap_with_spin_orbit_eV": 0.0, "dimensions_of_bonding": 3, "is_polar": false, "nearest_neighbours_Å": {"In–As": 2.65, "In–Sb": 2.81}, "neighbours": {"In": "2 As at 2.65 Å and 2 Sb at 2.81 Å", "Sb": "4 In at 2.81 Å [tetrahedron]", "As": "4 In at 2.65 Å [AsIn₄ tetrahedron]"}, "lowest_mixture_of_other_formulas": [{"formula": "InAs", "space_group": "F-43m", "share_of_atoms": 0.5, "formation_energy_eV_per_atom": -0.36, "structure_is_from": "the Materials Project"}, {"formula": "InSb", "space_group": "F-43m", "share_of_atoms": 0.5, "formation_energy_eV_per_atom": -0.201, "structure_is_from": "the Materials Project"}], "energy_above_that_mixture_meV_per_atom": 9}, "measured": ["Measured on InAs0.50Sb0.50 (alloy, zinc blende, F-43m): band gap 0.11 eV (film, 5 K, magneto-infrared transmission)."], "structure": {"cell": {"a": 6.307, "c": 12.569}, "sites": [["In", "8d", 0.2728, 0.25, 0.125], ["Sb", "4a", 0, 0, 0], ["As", "4b", 0, 0, 0.5]], "relaxed_in": "r²SCAN+rVV10", "before_relaxation": {"source": "a calculated one from the Alexandria database", "space_group": "I-42d", "cell": {"a": 6.41, "c": 12.771}, "sites": [["In", "8d", 0.2722, 0.25, 0.125], ["Sb", "4a", 0, 0, 0], ["As", "4b", 0, 0, 0.5]]}}, "notes_on_the_results": {"notes": ["With a gap as narrow as this crystal's, r²SCAN+rVV10 can put the wrong valley lowest, as it does in Ge.", "Another structure of this formula, one from the Materials Project in space group R3m, lies 18 meV per atom above the crystal.", "The relaxed crystal is itself among the listed phases, one from Alexandria.", "No moments survive from a start with parallel spins.", "The band gap is direct, at Γ.", "With spin–orbit coupling any gap is at most 0.04 eV.", "In r²SCAN+rVV10, a gap as narrow as this crystal's is often half the real one, or less."]}, "run_times": {"relaxation_and_ground_state": ["The learned potential PET-MAD, first guess at the structure, which DFT may not use (8 atoms): 18 s on 4 vCPUs (AMD EPYC).", "r²SCAN+rVV10 single point, 5 runs (8 atoms): from 8 s (147 k-points, light settings) to 18 s (392 k-points) on 4 vCPUs, summing to 65 s.", "r²SCAN+rVV10 relaxation (8 atoms, 147 k-points, 5 steps): 9 s on 16 vCPUs (AMD EPYC).", "r²SCAN+rVV10 single point with band energies (8 atoms, 200 k-points, bands at 100 k-points): 9 s on 16 vCPUs (AMD EPYC).", "r²SCAN+rVV10 single point with band energies, 2 runs (8 atoms, 200 k-points): 10 s (bands at 3 k-points) and 19 s (bands at 4 k-points) on 4 vCPUs.", "r²SCAN+rVV10+SOC single point with band energies (8 atoms, 147 k-points, bands at 7 k-points): 13 s on 16 vCPUs (AMD EPYC).", "Together these used 16 vCPU-minutes."]}}